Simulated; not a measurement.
{"title": "COF₂ replacing OH on (*O)₂Si(OH)₂, on α-quartz SiO₂(0001) with 9.7 geminal silanols per nm²", "sort": "exchange of an end group", "process": "chemical etching, by neutral molecules or atoms in a vacuum, with no ions, light or solvent", "equation": "(*O)₂Si(OH)₂ + COF₂(g) → (*O)₂SiF(OH) + COF(OH)(g)", "notation": "A star marks an atom that is bound to the rest of the solid, a dot a dangling bond, and (g) one molecule or atom in the gas.", "surface": "α-quartz SiO₂(0001) with 9.7 geminal silanols per nm².", "molecules": ["COF₂, carbonyl fluoride"], "series": [{"series": "A molecule breaks one of a surface atom's bonds (the proton's relay: none; the surface: α-quartz SiO₂(0001) with 9.7 geminal silanols per nm²; the site: 1; the bond: to OH; the atom's end groups: (OH)₂; the atom's bonds to the solid: 2)", "what_changes": "the etchant", "here": "COF₂"}], "method": {"slab": "The slab was cut from the bulk crystal, with five planes of Si. Its lowest layers are held at the bulk's places, and their cut bonds are capped with OH. Its top was annealed with the learned potential PET-MAD-S 1.6, and r²SCAN+rVV10 then chose among several forms. For this record DFT relaxed all but the 56 held atoms of the slab's 147 (Si₃₅H₂₈O₈₄), in a periodic cell of 12.88 by 12.88 Å at 120° (1.44 nm²) that is 25 Å high.", "dft": "Plane-wave PAW DFT, with a cutoff of 570 eV (around which the plane waves fade out), the Γ point alone, Gaussian smearing of 0.01 eV and a dipole correction. Each gas is one molecule in a box, at the same cutoff. Structures were converged on r²SCAN+rVV10's own forces, to 0.03 eV/Å unless a doubt says otherwise, by our optimiser, in which a learned potential only chooses the next point. Each energy is then a single point with a search for lower electronic states, magnetic ones included. The values in HSE06-D3(BJ), rev-vdW-DF2, RPBE and ωB97M-V are such single points on r²SCAN+rVV10's structures, and not those methods' own minima or saddles. RPBE has no dispersion term, so can put a state that dispersion binds, as it does a large adsorbed molecule, far too high.", "search": "Paths were searched with the potential PET-MAD (PET-MAD-S 1.6, learned from r²SCAN without spin), with D3(BJ) added. From 2 choices of reacting atoms it relaxed 179 poses with the bonds half made, tried to climb from 26 of them to saddles, and drove the bonds from 16 other starts, and found 11 paths, repeats included. 3 of the lowest paths were then tried in DFT. The record gives one that runs downhill from the gas if there is one, and otherwise the lowest, preferring those without side reactions. Each saddle has a negative curvature in DFT, and was followed down on both sides. A lower path, or another reaction altogether, may exist. Any barrier between the gas and the path's start wasn't searched for in DFT. Beside those counts, a second search from 40 new starts, with another learned potential, offered DFT no further path. The lowest product was also sought by a second search, from new starts.", "clusters": "A value “on a cluster” is the slab's in ωB97M-V, plus the named method's less ωB97M-V's on CH4F2O5Si, which is cut from each structure around the reacting atoms, with H on its 2 cut bonds. A gas is its own cluster. Those runs are the DFT code's, all-electron and scalar-relativistic, with the functionals in x2c-TZVPPall with added diffuse functions, and with no counterpoise correction. CCSD(T) is on restricted Hartree–Fock orbitals, with a frozen core and frozen natural orbitals, in x2c-TZVPPall, and MP2 adds the step to x2c-QZVPPall with diffuse functions, without extrapolating. Whatever the cluster leaves out, such as most of a molecule's binding by dispersion, stays the hybrid's. As a test of the cut, the change from r²SCAN+rVV10 to ωB97M-V in the barrier differs by 0.04 eV between cluster and slab, or 4% of that value.", "zero_point_terms": "They are harmonic, from the vibrations of 11 atoms at and around the reacting bonds, with all the others held.", "warnings": "The optimiser's points go through the program's interface for dynamics, which can warn of a trajectory's energy whenever the search jumps to an unrelated structure. A real change of electronic state at a given structure shows against its single point, and is then listed as a doubt."}, "known_errors": ["Where 17 saddles from the same search were set against experiments, mostly for small molecules on silicon and metals, r²SCAN+rVV10's energy from the gas was off by 0.38 eV on average (70% of their mean size), and too low in 16. Against seven measured activation energies of eliminations from silanes, halodisilanes and germanes in the gas, r²SCAN+rVV10 with zero-point terms was off by 0.18 eV on average (8%), and missed our mark on the changes between like reactions (0.28 eV off, or about 100% of their mean size). On those molecules ωB97M-V (7%) and CCSD(T) (5%) met our marks. The highest step of one atom's removal didn't predict the measured activation energies of eight whole etches of Si and SiO₂, and missed our mark. Three of those, all by halogens or their atoms, had a stage for which no path to a stable product was found, and the other five were off by 0.8 eV on average (about 80%).", "In a random 44 steps with a whole barrier, a harder search from another seed moved that by a mean 0.04 eV (3%), and lowered no highest saddle by over 0.05 eV, but in two it found only a barrier 0.3 or 0.5 eV (5 or 48%) higher. Of eight with a partial or stray path, it lowered one by 1.05 eV (75% of those barriers' mean). Of 11 with no barrier, it gave a saddle in one. ", "Energies are electronic ones, extrapolated to no smearing, with no zero-point, thermal or entropy terms and no spin–orbit coupling. They hold for this slab and coverage, and the slab's size wasn't varied for this case."], "reacting_bonds": {"mechanism_searched": "The reacting Si atom gains F, and the O atom from which it parts gains COF.", "site_and_mechanism": "directly", "bonds_to_form": ["Si85–F150", "O120–C148"], "bonds_to_break": ["F150–C148", "Si85–O120"]}, "outcome": "One saddle was found on the path.", "values": [{"quantity": "barrier", "definition": "The energy of the saddle less that of the adsorbed complex. The path itself starts 0.12 eV above the latter, and no barrier between those two was calculated.", "eV": {"r²SCAN+rVV10": 1.06, "CCSD(T) on a cluster": 1.38, "HSE06-D3(BJ)": 1.18, "rev-vdW-DF2": 1.0, "RPBE": 1.35, "ωB97M-V": 1.24}, "agreement": "The slab's 4 methods with dispersion span 0.24 eV, or 23% of r²SCAN+rVV10's value.", "zero_point_term_to_add_eV": {"r²SCAN+rVV10": -0.04}}, {"quantity": "saddle's energy from the gas", "definition": "The energy of the saddle less that of the reactants apart. It's negative where the saddle lies below the gas's level.", "eV": {"r²SCAN+rVV10": 0.71, "CCSD(T) on a cluster": 1.05, "HSE06-D3(BJ)": 0.93, "rev-vdW-DF2": 0.76, "RPBE": 1.48, "ωB97M-V": 0.91}, "agreement": "The slab's 4 methods with dispersion agree on the sign, and span 0.22 eV, or 31% of r²SCAN+rVV10's value. RPBE, without dispersion, has the same sign as r²SCAN+rVV10.", "zero_point_term_to_add_eV": {"r²SCAN+rVV10": -0.01}}, {"quantity": "reverse barrier", "definition": "The energy of the saddle less that of the path's end.", "eV": {"r²SCAN+rVV10": 2.01, "CCSD(T) on a cluster": 2.29, "HSE06-D3(BJ)": 2.16, "rev-vdW-DF2": 1.94, "RPBE": 2.31, "ωB97M-V": 2.12}, "agreement": "The slab's 4 methods with dispersion span 0.22 eV, or 11% of r²SCAN+rVV10's value.", "zero_point_term_to_add_eV": {"r²SCAN+rVV10": -0.06}}, {"quantity": "largest rise", "definition": "Each method's own largest rise from one state to a later one, between the reactants and the products, among the states that it calculated. In r²SCAN+rVV10 it's from the adsorbed complex to the saddle.", "eV": {"r²SCAN+rVV10": 1.06, "CCSD(T) on a cluster": 1.38, "HSE06-D3(BJ)": 1.18, "rev-vdW-DF2": 1.0, "RPBE": 1.48, "ωB97M-V": 1.24}, "agreement": "The slab's 4 methods with dispersion span 0.24 eV, or 23% of r²SCAN+rVV10's value.", "zero_point_term_to_add_eV": {"r²SCAN+rVV10": -0.04}}, {"quantity": "adsorption energy", "definition": "The energy of the adsorbed complex less that of the reactants apart. It's negative where the gas binds, before it reacts. Only places near the reacting sites were searched.", "eV": {"r²SCAN+rVV10": -0.35, "CCSD(T) on a cluster": -0.32, "HSE06-D3(BJ)": -0.25, "rev-vdW-DF2": -0.24, "RPBE": 0.13, "ωB97M-V": -0.33}, "agreement": "The slab's 4 methods with dispersion agree on the sign, and span 0.11 eV, or 31% of r²SCAN+rVV10's value. RPBE, without dispersion, has the opposite sign to r²SCAN+rVV10.", "zero_point_term_to_add_eV": {"r²SCAN+rVV10": 0.03}}, {"quantity": "reaction energy", "definition": "The energy of the products apart less that of the reactants apart. It's negative where the step releases energy. The surface after was relaxed from this path's end, and may not be in its lowest form.", "eV": {"r²SCAN+rVV10": -0.49, "CCSD(T) on a cluster": -0.5, "HSE06-D3(BJ)": -0.47, "rev-vdW-DF2": -0.45, "RPBE": -0.55, "ωB97M-V": -0.47}, "agreement": "The slab's 4 methods with dispersion agree on the sign, and span 0.04 eV, or 8% of r²SCAN+rVV10's value. RPBE, without dispersion, has the same sign as r²SCAN+rVV10.", "zero_point_term_to_add_eV": {"r²SCAN+rVV10": 0.02}}, {"quantity": "reaction energy before anything leaves", "definition": "The energy of the path's end less that of the reactants apart.", "eV": {"r²SCAN+rVV10": -1.3, "CCSD(T) on a cluster": -1.24, "HSE06-D3(BJ)": -1.24, "rev-vdW-DF2": -1.18, "RPBE": -0.83, "ωB97M-V": -1.2}, "agreement": "The slab's 4 methods with dispersion agree on the sign, and span 0.12 eV, or 9% of r²SCAN+rVV10's value. RPBE, without dispersion, has the same sign as r²SCAN+rVV10.", "zero_point_term_to_add_eV": {"r²SCAN+rVV10": 0.05}}, {"quantity": "desorption energy of what leaves", "definition": "The energy of the products apart less that of the path's end. It includes the surface's relaxation afterwards, and no barrier to it was searched for.", "eV": {"r²SCAN+rVV10": 0.81, "CCSD(T) on a cluster": 0.74, "HSE06-D3(BJ)": 0.77, "rev-vdW-DF2": 0.73, "RPBE": 0.28, "ωB97M-V": 0.73}, "agreement": "The slab's 4 methods with dispersion agree on the sign, and span 0.08 eV, or 10% of r²SCAN+rVV10's value. RPBE, without dispersion, has the same sign as r²SCAN+rVV10.", "zero_point_term_to_add_eV": {"r²SCAN+rVV10": -0.03}}], "rate_constants": {"about": "log₁₀ of rates in s⁻¹ over one saddle at one site, by harmonic transition-state theory. Each takes its method's energies, and r²SCAN+rVV10's quantum vibrations of the atoms that the zero-point terms cover, with those under 50 cm⁻¹ raised to that. The spread is that of the methods with dispersion. It isn't the whole error, since tunnelling, other paths, anharmonic motion and the other atoms' entropy are left out. None is given where a barrier is too low for the theory, or from a molecule that the method binds by under 3kT. They haven't been checked against measurements, and aren't rates of growth or etching.", "tables": [{"of": "From the gas over the saddle. It's for a free site and an ideal gas at 1 Torr, and holds while adsorbed molecules mostly desorb again. None is given where they would mostly fill the site.", "rates": [{"celsius": 25, "log10_per_second": {"r²SCAN+rVV10": -11.9, "CCSD(T) on a cluster": -17.8, "HSE06-D3(BJ)": -15.6, "rev-vdW-DF2": -12.8, "RPBE": -25.0, "ωB97M-V": -15.4}, "spread_in_decades": 5.9}, {"celsius": 250, "log10_per_second": {"r²SCAN+rVV10": -6.8, "CCSD(T) on a cluster": -10.1, "HSE06-D3(BJ)": -8.9, "rev-vdW-DF2": -7.3, "RPBE": -14.2, "ωB97M-V": -8.8}, "spread_in_decades": 3.3}, {"celsius": 600, "log10_per_second": {"r²SCAN+rVV10": -3.9, "CCSD(T) on a cluster": -5.9, "HSE06-D3(BJ)": -5.2, "rev-vdW-DF2": -4.2, "RPBE": -8.4, "ωB97M-V": -5.1}, "spread_in_decades": 2.0}]}, {"of": "From the adsorbed complex over the saddle. The molecule can desorb instead, so this doesn't rank gases by how readily they react.", "rates": [{"celsius": 25, "log10_per_second": {"r²SCAN+rVV10": -6.4, "CCSD(T) on a cluster": -11.8, "HSE06-D3(BJ)": -8.4, "rev-vdW-DF2": -5.4, "RPBE": null, "ωB97M-V": -9.5}, "spread_in_decades": 6.4}, {"celsius": 250, "log10_per_second": {"r²SCAN+rVV10": 0.8, "CCSD(T) on a cluster": -2.3, "HSE06-D3(BJ)": -0.4, "rev-vdW-DF2": 1.3, "RPBE": null, "ωB97M-V": -1.0}, "spread_in_decades": 3.6}, {"celsius": 600, "log10_per_second": {"r²SCAN+rVV10": 4.6, "CCSD(T) on a cluster": 2.7, "HSE06-D3(BJ)": null, "rev-vdW-DF2": null, "RPBE": null, "ωB97M-V": 3.5}}]}, {"of": "Backwards from the path's end over the saddle. The molecule can desorb instead, so this doesn't rank gases by how readily they react.", "rates": [{"celsius": 25, "log10_per_second": {"r²SCAN+rVV10": -21.5, "CCSD(T) on a cluster": -26.2, "HSE06-D3(BJ)": -24.0, "rev-vdW-DF2": -20.3, "RPBE": -26.5, "ωB97M-V": -23.3}, "spread_in_decades": 5.9}, {"celsius": 250, "log10_per_second": {"r²SCAN+rVV10": -7.5, "CCSD(T) on a cluster": -10.1, "HSE06-D3(BJ)": -8.9, "rev-vdW-DF2": -6.8, "RPBE": -10.3, "ωB97M-V": -8.5}, "spread_in_decades": 3.3}, {"celsius": 600, "log10_per_second": {"r²SCAN+rVV10": 0.0, "CCSD(T) on a cluster": -1.6, "HSE06-D3(BJ)": -0.8, "rev-vdW-DF2": 0.4, "RPBE": -1.7, "ωB97M-V": -0.6}, "spread_in_decades": 2.0}]}]}, "notes": ["A separate search over sites and conformers found no product of this equation alone that lies more than 0.05 eV below this path's."], "states": {"about": "All of these are r²SCAN+rVV10's, unless a key names another method. An atom's number is its place in the cell, and a bonded neighbour is any atom within about 1.3 times the sum of the covalent radii, which at a saddle can be a mere contact. Energies count from the surface before the step, with any arriving gas far away. An imaginary wavenumber is from DFT's curvature along a direction that the optimiser's model gave, so its size is a lower limit. Stiff vibrations are the harmonic ones above 1300 cm⁻¹, of the atoms around the reacting bonds alone. A slab's gap and edges are those of the whole thin slab at its k-points, surface states and underside included, so they aren't the material's own. Where a molecule has no bound empty level, its LUMO is a state of its box. The dipole is the whole cell's, and is positive where its positive end is on top.", "in_order": [{"state": "the surface before the step", "is": "a minimum", "lengths_Å": {"Si85–O120": 1.64}, "stiff_vibrations_per_cm": [3461, 3602], "bonded_neighbours_Å": {"Si85": "O140 1.62, O78 1.62, O77 1.62, O120 1.64", "O120": "H127 0.97, Si85 1.64"}, "bader_charges_e": {"Si85": 3.35, "O120": -1.47}, "gap_eV": {"r²SCAN+rVV10": 6.47, "HSE06-D3(BJ)": 7.65}, "band_edges_from_the_vacuum_eV": {"r²SCAN+rVV10": {"highest_filled": -8.38, "lowest_empty": -1.91}, "HSE06-D3(BJ)": {"highest_filled": -9.3, "lowest_empty": -1.64}}, "dipole_e_Å": -0.06}, {"state": "the arriving gas", "is": "a molecule of COF₂", "lengths_Å": {"F150–C148": 1.32}, "stiff_vibrations_per_cm": [1957], "bonded_neighbours_Å": {"C148": "O149 1.17, F151 1.32, F150 1.32", "F150": "C148 1.32"}, "bader_charges_e": {"C148": 2.49, "F150": -0.65}, "homo_lumo_gap_eV": {"r²SCAN+rVV10": 7.52, "HSE06-D3(BJ)": 9.08}}, {"state": "the adsorbed complex", "is": "a minimum off the path, the lowest that was found with the gas whole, which may lie at another site", "energy_eV": -0.35, "lengths_Å": {"F150–C148": 1.31, "C148–O120": 2.76, "O149–Si85": 3.28}, "stiff_vibrations_per_cm": [1932, 3454, 3568], "bonded_neighbours_Å": {"Si85": "O78 1.61, O140 1.61, O77 1.62, O120 1.65", "O120": "H127 0.98, Si85 1.65", "C148": "O149 1.18, F150 1.31, F151 1.31", "O149": "C148 1.18", "F150": "C148 1.31"}, "bader_charges_e": {"Si85": 3.35, "O120": -1.47, "C148": 2.51, "O149": -1.21, "F150": -0.66, "sum over the atoms from the gas": -0.01}, "gap_eV": {"r²SCAN+rVV10": 6.46, "HSE06-D3(BJ)": 7.65}, "dipole_e_Å": 0.1}, {"state": "the path's start", "is": "a minimum", "energy_eV": -0.24, "lengths_Å": {"Si85–F150": 3.49, "O120–C148": 2.51, "F150–C148": 1.31, "Si85–O120": 1.62}}, {"state": "the saddle", "is": "a saddle", "energy_eV": 0.71, "lengths_Å": {"Si85–F150": 2.02, "O120–C148": 1.48, "F150–C148": 1.64, "Si85–O120": 1.75}, "angles_deg": {"C148–F150–Si85": 93, "O120–Si85–F150": 69, "F150–C148–O120": 87, "Si85–O120–C148": 111}, "imaginary_wavenumber_per_cm": 233, "stiff_vibrations_per_cm": [1416, 1744, 2185, 3429], "bonded_neighbours_Å": {"Si85": "O140 1.61, O78 1.62, O77 1.66, O120 1.75, F150 2.02", "O120": "H127 1.06, C148 1.48, Si85 1.75", "C148": "O149 1.20, O120 1.48, F151 1.33, F150 1.64", "F150": "C148 1.64, Si85 2.02"}, "bader_charges_e": {"Si85": 3.35, "O120": -1.31, "C148": 2.33, "F150": -0.68}, "gap_eV": {"r²SCAN+rVV10": 6.39, "HSE06-D3(BJ)": 7.59}, "dipole_e_Å": -0.26}, {"state": "the path's end", "is": "a minimum", "energy_eV": -1.3, "lengths_Å": {"Si85–F150": 1.58, "O120–C148": 1.3, "F150–C148": 2.76, "Si85–O120": 4.43}, "stiff_vibrations_per_cm": [1302, 1503, 1814, 3070, 3359], "bonded_neighbours_Å": {"Si85": "F150 1.58, O78 1.61, O140 1.61, O77 1.62", "O120": "H127 1.00, C148 1.30", "C148": "O149 1.20, O120 1.30, F151 1.33", "F150": "Si85 1.58"}, "bader_charges_e": {"Si85": 3.36, "O120": -1.21, "C148": 2.44, "F150": -0.87}, "gap_eV": {"r²SCAN+rVV10": 6.18, "HSE06-D3(BJ)": 7.44}, "dipole_e_Å": -0.23}, {"state": "the surface after the step", "is": "a minimum", "lengths_Å": {"Si85–F150": 1.59}, "stiff_vibrations_per_cm": [3365], "bonded_neighbours_Å": {"Si85": "F150 1.59, O140 1.61, O78 1.61, O77 1.61", "F150": "Si85 1.59"}, "bader_charges_e": {"Si85": 3.36, "F150": -0.87}, "gap_eV": {"r²SCAN+rVV10": 6.29, "HSE06-D3(BJ)": 7.47}, "band_edges_from_the_vacuum_eV": {"r²SCAN+rVV10": {"highest_filled": -8.21, "lowest_empty": -1.92}, "HSE06-D3(BJ)": {"highest_filled": -9.13, "lowest_empty": -1.66}}, "dipole_e_Å": -0.08}, {"state": "the leaving gas", "is": "a molecule of CHO₂F", "lengths_Å": {"O120–C148": 1.33}, "stiff_vibrations_per_cm": [1382, 1889, 3777], "bonded_neighbours_Å": {"O120": "H127 0.97, C148 1.33", "C148": "O149 1.19, O120 1.33, F151 1.33"}, "bader_charges_e": {"O120": -1.14, "C148": 2.41}, "homo_lumo_gap_eV": {"r²SCAN+rVV10": 7.46, "HSE06-D3(BJ)": 8.36}}]}, "structures": {"about": "Positions in Å of the reacting groups and the atoms that hold them, with the vacuum along +z. The minima and saddles are r²SCAN+rVV10's. The slab is periodic in its plane, so two bonded atoms may be printed a cell apart.", "the path's start": "O77 -4.84 10.08 12.95; O78 -2.75 11.38 13.83; Si85 -3.93 10.36 14.28; O120 -4.92 10.97 15.42; H127 -5.88 10.95 15.24; O140 -3.07 9.11 14.86; C148 -4.42 11.94 17.68; O149 -5.03 12.93 17.47; F150 -3.16 11.75 17.39; F151 -4.87 10.90 18.32", "the saddle": "O77 -4.85 10.12 13.04; O78 -2.77 11.33 13.77; Si85 -3.91 10.37 14.38; O120 -5.33 10.81 15.33; H127 -6.36 10.78 15.12; O140 -3.18 9.03 14.87; C148 -4.94 11.38 16.63; O149 -5.26 12.50 16.90; F150 -3.39 11.23 16.13; F151 -5.01 10.39 17.52", "the path's end": "O77 -4.89 10.11 13.08; O78 -2.65 11.31 13.76; Si85 -3.84 10.35 14.28; O120 -6.87 10.99 17.44; H127 -7.39 10.93 16.58; O140 -3.07 9.07 14.88; C148 -6.21 12.11 17.44; O149 -6.27 13.02 16.66; F150 -4.61 11.08 15.44; F151 -5.40 12.14 18.49"}, "run_times": ["search for the step's paths with the learned potential PET-MAD and D3(BJ) (151 atoms): 6,266 s on 16 vCPUs (AMD EPYC).", "starts for a second search with the learned potential PET-MAD and D3(BJ) (151 atoms): 562 s on 8 vCPUs (AMD EPYC).", "searches for saddles and their ends with a learned potential, and not DFT (151 atoms): 26 s on one shared H100.", "r²SCAN+rVV10 relaxation, with the learned potential PET-MAD choosing the steps, 9 runs (146 to 151 atoms): 38 to 131 s each on 16 vCPUs (AMD EPYC, Intel Xeon).", "r²SCAN+rVV10 single point, with a search for lower electronic states, 12 runs (146 to 151 atoms): 56 to 124 s each on 16 vCPUs (AMD EPYC, Intel Xeon).", "r²SCAN+rVV10 relaxation of a molecule in the DFT code, with the learned potential PET-MAD choosing the steps, 3 runs (4 to 5 atoms): 18 to 37 s each on 8 vCPUs (AMD EPYC, Intel Xeon).", "r²SCAN+rVV10 single point of a molecule in the DFT code, with a search for lower electronic states, 3 runs (4 to 5 atoms): 19 to 40 s each on 8 vCPUs (AMD EPYC, Intel Xeon).", "r²SCAN+rVV10 search for saddles and their ends in the DFT code, with the learned potential PET-MAD choosing the steps (151 atoms): 1,162 s on 16 vCPUs (Intel Xeon).", "search for the lowest product with the learned potential PET-MAD and D3(BJ) (151 atoms): 361 s on 16 vCPUs (AMD EPYC).", "first guesses at the step's saddles with the learned potential PET-MAD and D3(BJ) (151 atoms): 544 s on 16 vCPUs (AMD EPYC).", "relaxations with a learned potential, and not DFT (146 atoms): 22 s on one shared H100.", "checks of the proposed structures with the learned potential PET-MAD and D3(BJ) (151 atoms): 64 s on 8 vCPUs (AMD EPYC).", "rev-vdW-DF2 single point of a molecule in the DFT code, with a search for lower electronic states, 2 runs (4 to 5 atoms): 10 to 24 s each on 8 vCPUs (AMD EPYC).", "RPBE single point of a molecule in the DFT code, with a search for lower electronic states, 2 runs (4 to 5 atoms): 6 to 13 s each on 8 vCPUs (AMD EPYC).", "HSE06-D3(BJ) single point of a molecule in the DFT code, with a search for lower electronic states, 2 runs (4 to 5 atoms): 17 to 28 s each on 8 vCPUs (AMD EPYC).", "ωB97M-V single point of a molecule in the DFT code, with a search for lower electronic states, 2 runs (4 to 5 atoms): 43 to 93 s each on 8 vCPUs (AMD EPYC, Intel Xeon).", "rev-vdW-DF2 single point, with a search for lower electronic states (147 atoms): 62 s on 16 vCPUs (AMD EPYC).", "RPBE single point, with a search for lower electronic states (147 atoms): 42 s on 16 vCPUs (AMD EPYC).", "HSE06-D3(BJ) single point, with a search for lower electronic states (147 atoms): 12 s on one H200.", "ωB97M-V single point, with a search for lower electronic states (147 atoms): 23 s on one H200.", "rev-vdW-DF2 single points on 4 structures in the DFT code, with a search for lower electronic states (151 atoms): 277 s on 16 vCPUs (AMD EPYC).", "RPBE single points on 4 structures in the DFT code, with a search for lower electronic states (151 atoms): 380 s on 16 vCPUs (Intel Xeon).", "HSE06-D3(BJ) single points on 4 structures in the DFT code, with a search for lower electronic states (151 atoms): 69 s on one H200.", "ωB97M-V single points on 4 structures in the DFT code, with a search for lower electronic states (151 atoms): 115 s on one H200.", "r²SCAN+rVV10 force constants by finite differences in the DFT code, 5 runs (146 to 151 atoms): 390 to 851 s each on 16 vCPUs (AMD EPYC).", "r²SCAN+rVV10 force constants by finite differences in the DFT code, 2 runs (4 to 5 atoms): 56 to 162 s each on 8 vCPUs (AMD EPYC, Intel Xeon).", "single points of a molecule or a capped cluster in HSE06-D3(BJ), ωB97M-V, r²SCAN+rVV10, in a triple-zeta basis, in the DFT code, 7 runs (4 to 13 atoms): 3 to 13 s each on 8 vCPUs (AMD EPYC, Intel Xeon).", "CCSD(T) of a molecule or a capped cluster in a triple-zeta basis, with MP2 in a quadruple-zeta one, in the DFT code, 4 runs (4 to 9 atoms): 9 to 28 s each on 8 vCPUs (AMD EPYC, Intel Xeon).", "CCSD(T) of a molecule or a capped cluster in a triple-zeta basis, with MP2 in a quadruple-zeta one, in the DFT code, 3 runs (13 atoms): 31 to 50 s each on 16 vCPUs (AMD EPYC)."]}